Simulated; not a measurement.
{"formula": "Ca3ZnO4", "space_group": "P4/mmm", "property": "Seebeck coefficient against doping and temperature", "of": {"carriers": "holes"}, "method": {"name": "Boltzmann equation at a constant relaxation time, on HSE06's bands with spin–orbit coupling, as our own script fitted them to its levels and r²SCAN's", "program": "The DFT code and BoltzTraP2 26.3.1", "known_error": "In our only tests with gaps over 1 eV in r²SCAN, on three oxides and TiCoSb, whose gaps reach 2.2 eV, it fell short of all 14 measured coefficients, typically by a third. Our checks add no k-points between the lines that a note describes, so a value can occasionally be off by several times what they show, above all where many bands cross near an edge, as in a supercell."}, "notes": ["Each mass is that of one parabolic band with as many holes and the same conductivity or Seebeck coefficient.", "The values without an axis are for grains of all orientations side by side.", "While one sign of carrier conducts, the coefficient depends on how the relaxation time changes with energy, and not on its length. The second set of values has scattering in proportion to the density of states, which in doped crystals missed measurements by more, nearly always falling short, and sometimes had the wrong sign.", "Doping only moves the Fermi level in the static crystal's bands, which is crude at 10²¹ per cm³. Phonon drag and polarons are left out, and whether the crystal can be so doped or so heated isn't calculated.", "The remaining notes are on the crystal's structure and ground state.", "The gap in r²SCAN is typically 20 to 30% too narrow, by our tests."], "caution": "Some of these results are doubtful; see the notes after them.", "values": {"net_doping_per_cm3": [1e+18, 1e+19, 1e+20, 1e+21], "seebeck_coefficient_microvolt_per_K": {"300 K": [726, 528, 330, 141], "600 K": [795, 596, 398, 203], "900 K": [833, 635, 437, 240]}, "seebeck_coefficient_with_scattering_by_density_of_states_microvolt_per_K": {"300 K": [687, 489, 292, 111], "600 K": [764, 566, 368, 176], "900 K": [809, 611, 413, 218]}, "seebeck_coefficient_by_axis_microvolt_per_K": {"a": {"300 K": [724, 526, 328, 138], "600 K": [794, 596, 398, 203], "900 K": [836, 638, 440, 244]}, "c": {"300 K": [731, 533, 336, 149], "600 K": [795, 597, 399, 201], "900 K": [825, 627, 429, 230]}}, "conductivity_over_relaxation_time_1e18_per_ohm_m_s": {"300 K": [0.02, 0.2, 2.0, 19], "600 K": [0.017, 0.17, 1.6, 16], "900 K": [0.014, 0.14, 1.4, 13]}, "conductivity_over_relaxation_time_by_axis_1e18_per_ohm_m_s": {"a": {"300 K": [0.022, 0.22, 2.2, 20], "600 K": [0.018, 0.18, 1.8, 17], "900 K": [0.015, 0.15, 1.5, 14]}, "c": {"300 K": [0.016, 0.16, 1.6, 16], "600 K": [0.014, 0.14, 1.4, 13], "900 K": [0.012, 0.12, 1.2, 11]}}, "fermi_level_below_the_valence_band_top_eV": {"300 K": [-0.16, -0.1, -0.04, 0.04], "600 K": [-0.37, -0.25, -0.13, 0.0], "900 K": [-0.6, -0.42, -0.24, -0.05]}, "conductivity_mass_in_electron_masses": {"300 K": [1.4, 1.4, 1.4, 1.5], "600 K": [1.7, 1.7, 1.7, 1.8], "900 K": [2.0, 2.0, 2.0, 2.1]}, "seebeck_mass_in_electron_masses": {"300 K": [6.1, 6.0, 6.0, 5.6], "600 K": [5.2, 5.2, 5.1, 4.9], "900 K": [4.6, 4.6, 4.6, 4.5]}, "highest_power_factor_over_relaxation_time_1e10_W_per_m_K2_s": {"300 K": 38, "600 K": 64, "900 K": 77}, "doping_at_that_power_factor_per_cm3": {"300 K": 7e+20, "600 K": 1e+21, "900 K": 1e+21}, "seebeck_coefficient_at_that_power_factor_microvolt_per_K": {"300 K": 168, "600 K": 203, "900 K": 240}, "gap_of_these_bands_eV": 3.97}, "structure": {"cell": {"a": 3.335, "c": 9.232}, "sites": [["Ca", "1a", 0, 0, 0], ["Ca", "2h", 0.5, 0.5, 0.263], ["Zn", "1b", 0, 0, 0.5], ["O", "1c", 0.5, 0.5, 0], ["O", "1d", 0.5, 0.5, 0.5], ["O", "2g", 0, 0, 0.2666]], "relaxed_in": "r²SCAN", "starting_structure": "a calculated one from the Alexandria database"}, "ground_state": {"method": "r²SCAN", "program": "dft", "energy_above_hull_meV_per_atom": 84, "magnetic_order": "none"}, "notes_on_the_results": {"notes": ["The bands are r²SCAN's, corrected by a fit to HSE06's own levels at 60 k-points. Near the edges the fit misses a point that is left out of it by about 4 meV, on average.", "The bands have a gap of 3.97 eV, against a gap of 3.01 eV in r²SCAN with spin–orbit coupling.", "Within 0.3 eV of their top, the valence bands have maxima at a point near k = (0.21, 0.2, 0.5) (4 valleys), at X (2 valleys, 0.01 eV lower), at R (2 valleys, 0.13 eV lower) and at Γ (one valley, 0.29 eV lower). Here k is in the reciprocal axes of the conventional cell. Valleys with a barrier of under 15 meV between them count as one. Where two bands cross, the interpolation can make the crossing look like a valley.", "The sums count the calculated bands' states within 1.2 eV of the band edges, with BoltzTraP2's limit on the Fermi function's argument (fd._FD_XMAX) set to 60. For the second set, our script finds the mean squared velocity at each energy in bins of 0.005 meV, on up to eight randomly shifted k-meshes.", "BoltzTraP2 interpolated the bands from 577 k-points that symmetry leaves distinct, and misses further points near the edges by about 1 meV. The crystal's lattice planes lie up to 9.2 Å apart, so each k-point near a band edge was put on a line of 12 across the zone, at right angles to those planes. As a check, the sums were repeated with lines of half as many, and with a Fourier series that is smoother from one line to the next, each time with other random shifts. That changes the given tables of Seebeck coefficients and conductivities by 1% or less, with a coefficient's size taken as at least 86 μV/K and at most 500.", "The highest power factor is sought among the dopings of 10¹⁷ to 10²¹ per cm³ that give the coefficient the carriers' own sign, and leave the Fermi level within 0.5 eV of the gap. At 600 and 900 K it is still rising at one of those limits."]}, "run_times": {"this_property": ["r²SCAN+SOC single point with band energies, 3 runs (8 atoms, 100 k-points): from 9 s (bands at 50 k-points) to 16 s (bands at 163 k-points) on 16 vCPUs (AMD EPYC), summing to 36 s.", "r²SCAN+SOC single point with band energies, 3 runs (8 atoms, 100 k-points): from 10 s (bands at 12 k-points) to 12 s (bands at 10 k-points) on 4 vCPUs (AMD EPYC), summing to 34 s.", "Gaussian-process model of a hybrid's correction to the bands, 3 runs: 2 to 3 s each on 4 vCPUs, summing to 7 s.", "HSE06+SOC single point with band energies, 2 runs (8 atoms, 50 k-points, light settings): 25 s (bands at 20 k-points) and 33 s (bands at 28 k-points) on 16 vCPUs (AMD EPYC).", "r²SCAN+SOC single point with band energies, 2 runs (8 atoms, 100 k-points, bands at 164 k-points): 11 s each on 16 vCPUs (AMD EPYC).", "BoltzTraP2, band interpolation and Boltzmann transport, 3 runs (8 atoms, 10 bands): from 29 s (577 irreducible k-points) to 33 s (371 irreducible k-points) on 4 vCPUs (AMD EPYC), summing to 94 s.", "BoltzTraP2, band interpolation and search for valleys (8 atoms, 10 bands, 255 irreducible k-points): 5 s on 4 vCPUs (AMD EPYC).", "Together these used 40 vCPU-minutes."]}}